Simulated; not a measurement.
{"formula": "Fe3Si", "space_group": "Fm-3m", "property": "relaxed structure and ground state", "method": {"name": "HSEsol", "program": "dft", "in_general": "The crystal is relaxed with density functional theory in a plane-wave PAW code, using HSEsol, a hybrid of PBEsol with a quarter of exact exchange at short range, with spin. DFT starts from a learned potential's guess (PET-MAD or PET-OMat) where that lies near the starting structure, and from the starting structure too where the guess goes far. A few collinear magnetic orders are tried wherever a moment survives, and the relaxation keeps the starting symmetry unless such an order lowers it. All this is at 0 K, for perfectly ordered crystals, without zero-point energy, spin–orbit coupling, a Hubbard U or long-range dispersion forces. Here r²SCAN relaxes each crystal first and searches its magnetic orders. HSEsol then relaxes it again on a coarser k-mesh, and its energy is corrected to the usual mesh by the change that r²SCAN shows between the two. In HSE06, where we tested it, that leaves an error of about 2 meV per atom in an insulator, and up to 20 in a metal. Where both functionals give a crystal no moments and a gap of over 0.15 eV, and r²SCAN shows that the coarser mesh displaces its structure, that is corrected in the same way.", "caveats": ["In a magnetic alloy or element, HSEsol has several states of the d orbitals, and one of lower symmetry may lie below this one. In our tests in HSE06 one did in four of eight such metals, by 0.04 to 0.21 eV per atom. Opposed spins can themselves lower the symmetry and reach such a state, so the difference between the two orders may be off by as much.", "HSEsol keeps HSE06's screening length, which HSE06's authors chose partly by its agreement with 13 solids' measured band gaps."]}, "notes": ["In a magnetic alloy or element, HSEsol has several states of the d orbitals, and one of lower symmetry may lie below this one. In our tests in HSE06 one did in four of eight such metals, by 0.04 to 0.21 eV per atom. Opposed spins can themselves lower the symmetry and reach such a state, so the difference between the two orders may be off by as much.", "HSEsol began from r²SCAN's result, and ran on a coarser k-mesh. Its energy is corrected to the usual mesh by the change that r²SCAN shows between the two, which in a metal leaves it uncertain by 5 to 20 meV per atom."], "structure": {"cell": {"a": 5.679}, "sites": [["Fe", "4a", 0, 0, 0], ["Fe", "8c", 0.25, 0.25, 0.25], ["Si", "4b", 0.5, 0.5, 0.5]], "relaxed_in": "HSEsol", "starting_structure": "a measured one from the Crystallography Open Database", "before_relaxation": {"space_group": "Fm-3m", "cell": {"a": 5.662}, "sites": [["Fe", "4a", 0, 0, 0], ["Fe", "8c", 0.25, 0.25, 0.25], ["Si", "4b", 0.5, 0.5, 0.5]]}}, "values": {"volume_Å3_per_atom": 11.45, "density_g_per_cm3": 7.09, "formation_energy_eV_per_atom": -0.147, "band_gap_eV": 0.0, "magnetic_order": "ferromagnetic", "net_spin_moment_μB_per_formula_unit": 8.01, "largest_atomic_spin_moment_μB": 2.88}, "measured": ["Measured at an unlisted temperature: a = 5.662 Å (Buschow et al., Journal of Magnetism and Magnetic Materials, 1983; COD 9015475). The relaxed volume is 0.9% larger."], "notes_on_the_results": {"notes": ["Relaxed Fe₃Si: space group Fm-3m, 4 atoms in the primitive cell, 11.45 Å³ per atom, 7.09 g/cm³", "Neighbours: Fe1 has 8 Fe at 2.46 Å and 6 Si at 2.84 Å. Fe2 has 10 Fe (4 at 2.46 and 6 at 2.84 Å) and 4 Si at 2.46 Å. Si has 14 Fe (8 at 2.46 and 6 at 2.84 Å).", "Formation energy: −0.147 eV per atom, from ferromagnetic bcc Fe (space group Im-3m) and Si (space group Fd-3m).", "Magnetism: ferromagnetic, with a net moment of 8.01 μB per formula unit (μ₀M = 2.037 T). The moments within atomic spheres, whose radii are about 0.4 of each atom's shortest bond and so grow with it, are Fe1 2.88, Fe2 2.82, Si −0.13 μB. r²SCAN searched the magnetic orders from 14 collinear starts, and its best with opposed spins was then relaxed in HSEsol too. In HSEsol that lies 15.3 meV per Fe above parallel spins, give or take 27 on these k-meshes, which is too little to rank them. In r²SCAN itself, the best order with opposed spins lies 80 meV per Fe above parallel spins.", "r²SCAN had relaxed the crystal to 11.10 Å³ per atom.", "Band gap (HSEsol): none, so it is a metal."]}, "run_times": {"this_calculation": ["r²SCAN single point, 21 runs: from 2 s (4 atoms, 9×9×9 k-mesh, light settings) to 42 s (16 atoms, 490 k-points, spin-polarised) on 4 vCPUs, summing to 3.3 min.", "r²SCAN single point (8 atoms, 1,323 k-points, spin-polarised): 7 s on 16 vCPUs (AMD EPYC).", "r²SCAN relaxation, 4 runs (spin-polarised): from 10 s (8 atoms, 500 k-points, 6 steps) to 76 s (8 atoms, 400 k-points, 7 steps) on 4 vCPUs, summing to 2.1 min.", "r²SCAN relaxation (16 atoms, 210 k-points, spin-polarised, 9 steps): 27 s on 16 vCPUs (AMD EPYC).", "r²SCAN single point (4 atoms, 9×9×9 k-mesh, spin-polarised, light settings): 39 s on 4 vCPUs (Intel Xeon 6975P-C).", "HSEsol single point, 4 runs (spin-polarised): from 22 s (4 atoms, 8×8×8 k-mesh) to 87 s (8 atoms, 256 k-points) on 16 vCPUs (AMD EPYC), summing to 3.6 min.", "HSEsol relaxation, 2 runs (spin-polarised): 2.2 min (4 atoms, 8×8×8 k-mesh, 4 steps) and 14 min (8 atoms, 256 k-points, 5 steps) on 16 vCPUs (AMD EPYC).", "Together these used 5.8 vCPU-hours."]}}